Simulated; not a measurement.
{"material": "amorphous SiO₂/largely crystalline HfO₂ with an oxide layer of W", "family": "dipole layers between amorphous silica and largely crystalline hafnia", "design": {"dopant": "W", "codopant": null, "share": 50}, "added_cations_1e14_per_cm2": {"W": 7.26}, "method": "Learned potentials made this structure. NEP89 quenched the two films, and PET-MAD relaxed them, and then, with every mass set to 25 u, melted the middle of the stack at 5000 K, held it at 3200 K for 4.5 ps, cooled it to 1400 K in 9 ps and then to 100 K, and relaxed it. r²SCAN at 500 eV (PAW, Γ point, dipole correction) then relaxed it for up to 12 steps, towards 0.12 eV/Å. Atoms tagged 0 stayed where the potentials put them, and those tagged 2 moved as one body. The undoped stacks' and crystalline oxides' values were calculated beforehand in the DFT code, with the same PAW files. A threshold shift is the vacuum step of a blank, which is the same stack with a layer of HfO₂, less this stack's.", "check_against_measurements": "This method missed its check: for six elements, differences between mean shifts were 0.32 V off, where 0.25 was allowed and predicting no change gives 0.44. That supports a large change's direction, and not its size. The other quantities are unchecked. No measured shift was compared for W.", "limits": "There is no silicon channel, gate metal or fixed charge, and the layer was put at the interface by hand. The potentials have no explicit long-range electrostatics. PET-MAD's energies favour large dipoles more than r²SCAN's do, so it probably exaggerates differences between layers. The slab's free faces can set its gap. The melt's height is fixed by an assumed volume for each oxide, which the added thickness mostly repeats.", "note": "This is one small glass. Its step scatters from glass to glass by 0.6 to 1.2 V, depending on the layer, so only the mean of many is a prediction. A state's shares are as the DFT code divides it among the atoms, and another division would give other shares.", "zero_of_the_shifts": "The blank only adds HfO₂ to HfO₂, which should shift nothing, yet its vacuum step lies 0.26 ± 0.05 V from that of the stack with no layer, for an unknown cause. So the zero of these shifts is unsure by about that much, and those from the blank were mostly more negative than the measured ones. This layer's mean shift is negative from the blank and positive from the stack with no layer, so the calculation doesn't show which way it moves a threshold.", "threshold_shift_of_all_cells_V": {"mean": -0.239, "standard_error": 0.08, "cells": 127, "mean_from_the_stack_with_no_layer": 0.022}, "r2SCAN": {"vacuum_step_hafnia_less_silica_eV": 0.255, "slab_gap_eV": 1.445, "highest_filled_state_shares": {"O": 0.95, "Si": 0.0, "Hf": 0.05, "W": 0.0}, "lowest_empty_state_shares": {"O": 0.38, "Si": 0.03, "Hf": 0.0, "W": 0.58}, "threshold_shift_V": -1.78, "largest_force_left_eV_per_angstrom": 0.086, "dopants": {"W": {"effective_coordination_number": 4.52, "oxygen_bond_angstrom": 1.834, "share_of_its_oxygens_on_Si": 0.19, "share_of_its_oxygens_on_Hf": 0.44}}, "Si_O_Si_bridges": 45, "oxygens_on_one_Si": 6, "O_O_bonds": 0}, "structure_from_the_learned_potentials": {"cell_angstrom": [10.5, 10.5, 31.0], "elements": "O Si Si O O O Si O O O O Si O Si Si O Si Si O O O Si Si O O O O O O O O O Si O O O Si Si O O O Si O O O O Si O Si O Si O O O O Si O O Si Si O O Si Si O O Si O Si O O O Hf O O Hf O O Hf O O O Hf Hf Hf O O Hf O O Hf O O Hf O O O Hf O O O O O O Hf Hf O O O O O O O O O O O Hf Hf O O O O O O Hf Hf O O Hf O O Hf Hf Hf O O O O Hf O Hf Hf Hf O O O W W O O O O O O W W O W O W O O O O O O O O W O O O W O O", "tags": "11011110011110101111101110110111100101000000001100000110011111001001000012212211222112212211122211111112211121121222122111212212221122222111122111111111111111111111111111111111", "positions_angstrom": [[1.436, 2.506, 9.795], [1.663, 7.985, 9.522], [0.545, 3.571, 8.981], [0.362, 2.568, 12.287], [0.038, 4.661, 10.104], [8.253, 3.083, 12.174], [4.589, 2.646, 11.638], [4.433, 6.752, 5.395], [5.133, 9.379, 5.89], [8.324, 9.682, 10.66], [4.847, 5.482, 9.625], [10.035, 6.111, 10.65], [8.942, 0.588, 12.784], [8.955, 9.348, 7.031], [5.137, 10.32, 12.161], [5.259, 4.156, 5.45], [0.788, 8.659, 14.449], [8.08, 9.781, 12.266], [1.205, 9.095, 12.947], [4.953, 2.185, 10.088], [7.077, 2.998, 17.987], [8.358, 6.497, 8.285], [2.357, 9.685, 11.966], [0.333, 8.06, 18.311], [3.041, 3.135, 11.754], [4.256, 7.725, 7.832], [8.675, 6.479, 9.857], [7.434, 5.554, 12.7], [6.817, 6.023, 8.208], [4.831, 1.347, 12.571], [8.481, 8.324, 12.874], [6.553, 9.886, 12.796], [5.73, 0.864, 9.492], [9.848, 2.943, 8.007], [9.446, 10.3, 8.245], [3.841, 9.45, 12.607], [4.066, 5.213, 5.829], [1.714, 2.27, 11.386], [5.896, 3.523, 7.861], [5.955, 1.586, 5.935], [10.474, 4.151, 5.718], [6.244, 3.152, 6.315], [1.408, 8.662, 8.068], [2.59, 8.597, 5.827], [10.284, 9.016, 6.106], [8.441, 7.936, 7.605], [7.112, 4.198, 11.795], [9.592, 1.435, 10.416], [6.064, 0.06, 6.549], [7.864, 3.404, 6.128], [1.165, 8.214, 6.535], [2.559, 4.74, 5.381], [1.379, 4.453, 7.884], [7.317, 1.183, 9.361], [2.079, 0.745, 11.725], [1.242, 4.994, 6.332], [0.971, 6.608, 6.364], [2.543, 6.635, 9.431], [9.386, 1.948, 11.948], [8.698, 0.37, 9.586], [5.35, 10.198, 10.555], [7.098, 4.277, 10.168], [9.262, 3.897, 6.793], [3.867, 6.323, 8.622], [2.353, 9.049, 10.496], [5.434, 0.229, 8.049], [4.122, 8.143, 6.234], [0.377, 7.441, 10.291], [6.134, 4.733, 8.922], [9.126, 5.378, 7.435], [7.634, 10.082, 6.392], [3.843, 5.244, 7.428], [3.624, 2.126, 20.378], [5.582, 7.606, 23.802], [5.58, 10.33, 23.609], [0.321, 2.11, 20.333], [9.081, 7.606, 23.801], [7.333, 5.12, 25.564], [2.288, 4.78, 18.228], [7.378, 3.769, 21.546], [9.084, 10.329, 23.61], [0.33, 2.679, 25.614], [9.081, 3.827, 25.191], [9.193, 4.852, 21.474], [7.539, 2.34, 20.027], [3.83, 5.121, 25.564], [9.079, 2.356, 23.801], [4.11, 7.344, 20.24], [3.83, 7.929, 25.616], [7.331, 2.678, 25.619], [9.028, 10.088, 21.476], [0.26, 0.922, 22.013], [3.964, 8.881, 21.689], [9.082, 9.076, 25.192], [0.332, 7.928, 25.615], [0.332, 10.371, 25.566], [9.124, 6.284, 20.034], [2.03, 5.006, 21.406], [3.807, 6.239, 21.982], [2.175, 8.413, 15.24], [7.54, 6.267, 22.026], [7.201, 1.021, 21.772], [0.293, 8.91, 21.452], [0.33, 5.121, 25.564], [2.082, 3.826, 25.19], [7.409, 7.428, 20.373], [1.6, 4.448, 14.354], [3.9, 3.747, 17.386], [7.331, 10.369, 25.566], [3.88, 0.954, 22.008], [5.147, 1.271, 17.229], [9.083, 5.08, 23.606], [3.618, 3.653, 21.735], [2.082, 10.329, 23.609], [5.582, 5.08, 23.608], [5.582, 2.355, 23.803], [7.0, 0.477, 18.938], [5.582, 3.827, 25.191], [7.331, 6.491, 24.09], [4.763, 7.519, 15.407], [5.702, 8.698, 19.732], [0.386, 6.247, 21.969], [2.082, 2.355, 23.801], [5.465, 2.96, 20.122], [3.831, 2.679, 25.617], [3.831, 1.24, 24.092], [5.491, 4.609, 21.506], [7.332, 7.928, 25.618], [2.08, 5.08, 23.607], [2.081, 9.076, 25.192], [0.474, 3.655, 21.692], [2.147, 8.045, 20.204], [0.33, 6.49, 24.09], [5.582, 9.077, 25.192], [0.33, 1.24, 24.091], [2.081, 7.607, 23.799], [3.831, 10.37, 25.567], [2.004, 3.24, 19.573], [10.194, 2.307, 15.12], [2.115, 9.824, 21.523], [1.978, 0.77, 20.154], [7.33, 1.241, 24.092], [3.831, 6.491, 24.09], [5.579, 10.105, 21.465], [3.374, 5.491, 19.697], [0.594, 4.352, 16.951], [5.942, 2.884, 15.286], [0.2, 4.098, 15.248], [8.651, 6.662, 13.679], [7.262, 8.955, 21.761], [6.265, 9.03, 17.009], [4.577, 0.376, 19.7], [2.417, 6.468, 17.05], [7.453, 7.007, 18.119], [10.249, 7.439, 14.502], [0.195, 7.528, 19.926], [6.329, 7.007, 16.802], [5.798, 6.098, 20.211], [5.576, 10.308, 18.161], [9.845, 6.084, 12.247], [3.408, 7.867, 16.513], [9.293, 5.072, 14.699], [3.649, 9.312, 17.544], [5.6, 3.776, 12.183], [0.977, 5.765, 19.573], [7.519, 7.0, 15.097], [9.003, 8.673, 19.957], [9.24, 3.451, 19.884], [4.769, 7.051, 17.851], [9.957, 0.835, 16.251], [9.16, 0.975, 20.05], [8.295, 0.584, 16.475], [6.119, 5.176, 16.608], [5.66, 3.314, 16.911], [0.158, 9.921, 15.297], [0.186, 1.26, 17.768]]}, "structure_after_r2SCAN": {"cell_angstrom": [10.5, 10.5, 31.0], "elements": "O Si Si O O O Si O O O O Si O Si Si O Si Si O O O Si Si O O O O O O O O O Si O O O Si Si O O O Si O O O O Si O Si O Si O O O O Si O O Si Si O O Si Si O O Si O Si O O O Hf O O Hf O O Hf O O O Hf Hf Hf O O Hf O O Hf O O Hf O O O Hf O O O O O O Hf Hf O O O O O O O O O O O Hf Hf O O O O O O Hf Hf O O Hf O O Hf Hf Hf O O O O Hf O Hf Hf Hf O O O W W O O O O O O W W O W O W O O O O O O O O W O O O W O O", "tags": "11011110011110101111101110110111100101000000001100000110011111001001000012212211222112212211122211111112211121121222122111212212221122222111122111111111111111111111111111111111", "positions_angstrom": [[1.439, 2.503, 9.796], [1.695, 7.984, 9.502], [0.545, 3.571, 8.981], [0.377, 2.514, 12.28], [0.049, 4.664, 10.065], [8.239, 2.902, 12.098], [4.635, 2.581, 11.644], [4.433, 6.752, 5.395], [5.133, 9.379, 5.89], [8.367, 9.577, 10.662], [4.851, 5.487, 9.621], [10.086, 6.123, 10.583], [9.037, 0.44, 12.784], [8.955, 9.348, 7.031], [5.226, 10.25, 12.164], [5.259, 4.156, 5.45], [1.134, 8.32, 14.353], [8.161, 9.63, 12.282], [1.322, 8.907, 12.855], [4.974, 2.127, 10.088], [7.502, 2.345, 17.68], [8.358, 6.497, 8.285], [2.438, 9.618, 11.923], [0.786, 7.369, 18.003], [3.078, 3.033, 11.752], [4.256, 7.725, 7.832], [8.69, 6.471, 9.854], [7.633, 5.411, 12.618], [6.817, 6.023, 8.208], [4.92, 1.282, 12.561], [8.577, 8.172, 12.874], [6.629, 9.772, 12.787], [5.757, 0.814, 9.506], [9.848, 2.943, 8.007], [9.446, 10.3, 8.245], [3.907, 9.41, 12.592], [4.066, 5.213, 5.829], [1.735, 2.205, 11.376], [5.896, 3.523, 7.861], [5.955, 1.586, 5.935], [10.474, 4.151, 5.718], [6.244, 3.152, 6.315], [1.408, 8.662, 8.068], [2.59, 8.597, 5.827], [10.284, 9.016, 6.106], [8.441, 7.936, 7.605], [7.17, 4.093, 11.756], [9.656, 1.324, 10.423], [6.064, 0.06, 6.549], [7.864, 3.404, 6.128], [1.165, 8.214, 6.535], [2.559, 4.74, 5.381], [1.379, 4.453, 7.884], [7.346, 1.116, 9.397], [2.066, 0.666, 11.704], [1.242, 4.994, 6.332], [0.971, 6.608, 6.364], [2.526, 6.604, 9.407], [9.422, 1.816, 11.955], [8.718, 0.291, 9.616], [5.405, 10.133, 10.552], [7.112, 4.234, 10.132], [9.262, 3.897, 6.793], [3.867, 6.323, 8.622], [2.468, 9.02, 10.435], [5.434, 0.229, 8.049], [4.122, 8.143, 6.234], [0.375, 7.483, 10.231], [6.134, 4.733, 8.922], [9.126, 5.378, 7.435], [7.634, 10.082, 6.392], [3.843, 5.244, 7.428], [4.058, 1.447, 20.084], [6.036, 6.881, 23.494], [6.035, 9.604, 23.301], [0.76, 1.43, 20.014], [9.535, 6.88, 23.493], [7.787, 4.394, 25.255], [2.727, 4.117, 17.945], [7.804, 3.083, 21.236], [9.538, 9.604, 23.301], [0.785, 1.954, 25.305], [9.536, 3.101, 24.882], [9.638, 4.164, 21.172], [7.975, 1.679, 19.733], [4.285, 4.395, 25.256], [9.534, 1.63, 23.493], [4.548, 6.67, 19.934], [4.285, 7.203, 25.308], [7.785, 1.953, 25.311], [9.482, 9.398, 21.17], [0.723, 0.204, 21.688], [4.413, 8.184, 21.388], [9.537, 8.35, 24.884], [0.786, 7.203, 25.307], [0.786, 9.645, 25.258], [9.582, 5.61, 19.732], [2.468, 4.318, 21.108], [4.256, 5.531, 21.665], [2.542, 7.727, 14.845], [7.997, 5.558, 21.713], [7.629, 0.326, 21.437], [0.744, 8.205, 21.139], [0.784, 4.395, 25.256], [2.536, 3.1, 24.882], [7.863, 6.747, 20.091], [1.903, 4.19, 14.139], [4.304, 3.088, 17.025], [7.785, 9.643, 25.258], [4.318, 0.251, 21.695], [5.56, 0.638, 16.918], [9.537, 4.354, 23.298], [4.054, 2.956, 21.429], [2.536, 9.603, 23.301], [6.036, 4.355, 23.299], [6.036, 1.63, 23.495], [7.446, -0.156, 18.566], [6.036, 3.101, 24.882], [7.785, 5.766, 23.782], [5.129, 6.802, 15.176], [6.159, 8.056, 19.431], [0.833, 5.55, 21.663], [2.536, 1.629, 23.493], [5.89, 2.286, 19.794], [4.286, 1.954, 25.308], [4.285, 0.514, 23.784], [5.916, 3.927, 21.197], [7.786, 7.202, 25.309], [2.535, 4.354, 23.299], [2.536, 8.35, 24.883], [0.922, 2.962, 21.375], [2.595, 7.369, 19.888], [0.785, 5.765, 23.781], [6.036, 8.351, 24.884], [0.784, 0.515, 23.782], [2.535, 6.881, 23.491], [4.286, 9.644, 25.259], [2.453, 2.568, 19.257], [10.592, 1.937, 14.935], [2.564, 9.143, 21.218], [2.422, 0.081, 19.832], [7.785, 0.515, 23.784], [4.285, 5.766, 23.781], [6.024, 9.408, 21.187], [3.834, 4.796, 19.381], [0.906, 3.945, 16.686], [6.441, 2.298, 14.982], [0.496, 3.776, 14.991], [8.888, 6.478, 13.613], [7.71, 8.264, 21.472], [6.642, 8.38, 16.746], [5.0, -0.311, 19.396], [2.794, 5.838, 16.782], [7.843, 6.341, 17.892], [10.42, 7.276, 14.459], [0.639, 6.85, 19.62], [6.639, 6.303, 16.653], [6.238, 5.438, 19.921], [6.003, 9.646, 17.887], [10.066, 6.018, 12.174], [3.738, 7.236, 16.192], [9.599, 4.816, 14.495], [4.0, 8.711, 17.153], [5.641, 3.731, 12.156], [1.424, 5.079, 19.286], [7.776, 6.621, 15.027], [9.45, 8.002, 19.647], [9.67, 2.782, 19.583], [5.085, 6.459, 17.648], [10.454, 0.493, 16.114], [9.591, 0.295, 19.752], [8.816, 0.095, 16.259], [6.495, 4.52, 16.407], [6.056, 2.552, 16.624], [0.855, 9.589, 15.348], [0.622, 0.966, 17.648]]}, "run_times": ["melt and quench of 2 cells with the learned potential PET-MAD, 64 runs (176 atoms): 2,266 to 5,828 s each on 4 vCPUs (AMD EPYC, Intel Xeon).", "r²SCAN relaxation, 126 runs (176 atoms): 113 to 816 s each on 16 vCPUs (AMD EPYC, Intel Xeon).", "HSE06 single point, 4 runs (176 atoms): 574 to 992 s each on 16 vCPUs (AMD EPYC, Intel Xeon).", "r²SCAN relaxation (176 atoms): 554 s on 16 vCPUs (AMD EPYC)."]}